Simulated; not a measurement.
{"formula": "La2Cu4AuGe3", "space_group": "P-4m2", "property": "Bader charges", "method": {"name": "r²SCAN, with Bader's analysis of the density", "program": "our DFT code", "known_error": "In our tests on over 100 crystals, our DFT code's and VASP's mean charges of an element differed by 0.01 e in the median, and by about 0.3 e at most, in perchlorates, where our DFT code's match a calculation with all the electrons."}, "notes": ["Sites are numbered by element in the order of the structure's list, and are given only where an element's atoms differ by 0.05 e or more.", "A Bader charge is not an oxidation state: in a salt it's usually smaller, and in an alloy it also counts how the atoms share the space.", "Our own script averages the atoms' charges, and gives any maximum of the density on a bond between two like atoms of a non-metal or metalloid to those atoms.", "Electrons between the atoms, as in an electride, count as an atom's unless the density has a maximum there.", "The values leave out spin–orbit coupling."], "values": {"mean_charges_e": {"La": 1.58, "Cu": -0.19, "Au": -0.75, "Ge": -0.55}, "charges_of_unlike_sites_e": {"Ge1": -0.34, "Ge2": -0.65}, "mean_basin_volumes_Å3": {"La": 21.5, "Cu": 14.7, "Au": 22.2, "Ge": 20.1}}, "structure": {"cell": {"a": 4.303, "c": 9.945}, "sites": [["La", "2g", 0, 0.5, 0.2425], ["Cu", "1a", 0, 0, 0], ["Cu", "1b", 0.5, 0.5, 0], ["Cu", "2g", 0, 0.5, 0.6327], ["Au", "1c", 0.5, 0.5, 0.5], ["Ge", "1d", 0, 0, 0.5], ["Ge", "2g", 0, 0.5, 0.8731]], "relaxed_in": "r²SCAN", "starting_structure": "a calculated one from the Alexandria database"}, "ground_state": {"method": "r²SCAN", "program": "our DFT code", "energy_above_hull_meV_per_atom": 53, "magnetic_order": "none"}, "run_times": {"this_property": ["Our DFT code, r²SCAN single point with Bader charges (10 atoms, 486 k-points): 56 s on 4 vCPUs (AMD EPYC)."]}}